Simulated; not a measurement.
{"formula": "BaAu12Ga6", "space_group": "R-3m", "property": "Mössbauer parameters", "of": {"nucleus": "197Au"}, "method": {"name": "r²SCAN", "program": "dft", "known_error": "Those of linear gold(I) were 11 to 38% too small, and those of square-planar gold(III) up to 1.9 mm/s off, most of all where the measured one is near zero."}, "notes": ["Spin–orbit coupling is left out, which can move the gradients at and beside Au. In our tests it moved some heavy elements' by next to nothing, and Bi's in Bi₂Se₃ by over half."], "values": {"sites": {"Au1": {"isomer_shift_mm_per_s": null, "quadrupole_splitting_mm_per_s": 0.97, "Vzz_1e21_V_per_m2": 9.12, "asymmetry": 0.11, "Vzz_axis": "at 63° to its shortest bond (to Ga)"}, "Au2": {"isomer_shift_mm_per_s": null, "quadrupole_splitting_mm_per_s": 1.67, "Vzz_1e21_V_per_m2": 15.7, "asymmetry": 0.08, "Vzz_axis": "towards a neighbouring Ga"}}}, "structure": {"cell": {"a": 11.678, "c": 9.371}, "sites": [["Ba", "3a", 0, 0, 0], ["Au", "18g", 0.3802, 0, 0.5], ["Au", "18h", 0.0843, 0.9157, 0.3112], ["Ga", "18h", 0.1408, 0.8592, 0.5935]], "relaxed_in": "r²SCAN", "starting_structure": "a calculated one from the Alexandria database"}, "ground_state": {"method": "r²SCAN", "program": "dft", "energy_above_hull_meV_per_atom": 79, "magnetic_order": "none"}, "notes_on_the_results": {"notes": ["The parameters are for atoms at rest. Velocities are for the γ ray of 77.3 keV. The splitting has the sign of eQVzz, for the ground level's tabulated quadrupole moment Q of +547 mb (Stone, IAEA, INDC(NDS)-0833, 2021). A site's number counts its element's sites in the structure's order.", "At Au1 the isomer shift comes out as +2.39 mm/s.", "At Au2 the isomer shift comes out as +1.95 mm/s.", "By Löwdin's projections in the DFT code, Au1's d orbitals hold 9.63 electrons, and dxy + dx²−y² − (dxz + dyz)/2 − dz² is 0.00, with z along the axis of Vzz; Au2's d orbitals hold 9.69 electrons, and dxy + dx²−y² − (dxz + dyz)/2 − dz² is −0.03, with z along the axis of Vzz. These counts move charge from anions to cations, so they compare only between sites with like neighbours, and to about 0.03 electron. A positive imbalance makes Vzz more positive, but uneven p orbitals, which aren't counted, often outweigh it.", "The isomer shift is against a source in Pt, from the density at the nucleus by a straight line that is fitted to the measured shifts of 12 sites. It misses those by nearly a fifth of their range, so the shift isn't given as a value."]}, "run_times": {"this_property": ["r²SCAN single point with electric field gradients (19 atoms, 9×9×9 k-mesh): 1.9 min on 4 vCPUs (Intel Xeon).", "r²SCAN single point with electric field gradients on a coarser k-mesh as a check (19 atoms, 275 k-points): 71 s on 4 vCPUs (Intel Xeon).", "r²SCAN single point (19 atoms, 275 k-points): 38 s on 16 vCPUs (Intel Xeon).", "Together these used 23 vCPU-minutes."]}}